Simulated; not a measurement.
{"formula": "CuH10C10P2O2I", "space_group": "C2", "property": "relaxed structure and formation energy", "method": {"name": "r²SCAN+rVV10", "program": "dft", "known_error": "On molecular and organic crystals with hydrogen in our tests, none with a Hubbard U, it put 14 formation energies 0.1 eV per atom below their measured enthalpies, and made volumes 5% too small, on average. Its competing phases and elements may have used one too. Put on one zero, their energies agreed within 0.13 meV per atom in nine of ten, but about one magnetic run in fifty ended in another state."}, "notes": ["The values with spin–orbit coupling rest on a further run, with no atom moved. All the others leave it out.", "The hull is built from a list of measured and predicted phases of these elements, in the same method. Most of those were relaxed by a learned potential and then loosely by DFT, which in a few left the potential's cell as it was.", "In our tests the cohesive energies of 22 transition metals missed by 0.4 eV per atom on average, and a compound carries its elements' errors in proportion.", "The formation energy leaves out zero-point energy, which matters with so much hydrogen.", "An organic compound can lie far above the hull and still keep, since its bonds change only over high barriers.", "A label such as H1 counts that element's sites, in the structure's order.", "Our list of phases has no other structure of this formula, so none was compared.", "r²SCAN binds monovalent Cu in halides too weakly against divalent Cu and the metal, by 0.3 to 0.5 eV for each Cu atom in our tests against measurement. So it makes the real CuCl, CuBr and CuI unstable, and halides with less Cu too stable.", "r²SCAN+rVV10 puts Cu's and Ag's filled d levels too high, so such a compound's gap is typically 0.6 to 1.1 eV too narrow, and can close."], "structure": {"cell": {"a": 21.268, "b": 7.343, "c": 4.028, "beta": 91.37}, "sites": [["Cu", "2a", 0, 0.0002, 0], ["H", "4c", 0.0609, 0.4568, 0.1776], ["H", "4c", 0.12, 0.8647, 0.6324], ["H", "4c", 0.1587, 0.6186, 0.0729], ["H", "4c", 0.2458, 0.1655, 0.604], ["H", "4c", 0.2475, 0.4727, 0.809], ["C", "4c", 0.0986, 0.3865, 0.0533], ["C", "4c", 0.1538, 0.0985, 0.7557], ["C", "4c", 0.1542, 0.4774, 0.9945], ["C", "4c", 0.2045, 0.2165, 0.7267], ["C", "4c", 0.2049, 0.3948, 0.8417], ["P", "4c", 0.0849, 0.1631, 0.9502], ["O", "4c", 0.1604, 0.9279, 0.6308], ["I", "2b", 0, 0.7652, 0.5]], "relaxed_in": "r²SCAN+rVV10", "before_relaxation": {"source": "a measured one from the Crystallography Open Database", "space_group": "C2", "cell": {"a": 21.712, "b": 7.334, "c": 4.081, "beta": 90.47}, "sites": [["Cu", "2a", 0, 0, 0], ["H", "4c", 0.0684, 0.4566, 0.16], ["H", "4c", 0.1247, 0.8725, 0.6466], ["H", "4c", 0.16, 0.6004, 0.0644], ["H", "4c", 0.2388, 0.1679, 0.6241], ["H", "4c", 0.2414, 0.4598, 0.8171], ["C", "4c", 0.1001, 0.3896, 0.0547], ["C", "4c", 0.1527, 0.1002, 0.756], ["C", "4c", 0.1554, 0.4772, 0.9968], ["C", "4c", 0.203, 0.2141, 0.7283], ["C", "4c", 0.2045, 0.3921, 0.8442], ["P", "4c", 0.085, 0.1675, 0.9478], ["O", "4c", 0.1584, 0.9281, 0.6291], ["I", "2b", 0, 0.7697, 0.5]]}}, "values": {"formation_energy_eV_per_atom": -0.138, "energy_above_hull_meV_per_atom": 258, "cohesive_energy_eV_per_atom": 4.71, "band_gap_eV": 2.29, "gap_is_direct": false, "least_direct_gap_eV": 2.69, "density_g_per_cm3": 2.19, "volume_Å3_per_atom": 12.09, "magnetic_order": "none", "formation_energy_with_spin_orbit_eV_per_atom": -0.137, "band_gap_with_spin_orbit_eV": 2.25, "least_direct_gap_with_spin_orbit_eV": 2.65, "dimensions_of_bonding": 1, "is_polar": true, "nearest_neighbours_Å": {"H–O": 0.98, "H–C": 1.08, "C–O": 1.36, "C–P": 1.72, "Cu–P": 2.18, "Cu–I": 2.65}, "neighbours": {"Cu": "2 P at 2.18 Å (113° apart) and 2 I at 2.65 Å [CuP₂I₂ tetrahedron, angles 99 to 116°]", "H1, H3, H4 and H5": "1 C at 1.08 to 1.09 Å", "H2": "1 O at 0.98 Å, facing 1 I at 2.70 Å (O–H···I 163°)", "C1": "1 H at 1.09 Å, 1 C at 1.38 Å and 1 P at 1.72 Å (C–C–P 124°)", "C2": "1 O at 1.36 Å, 1 C at 1.39 Å (O–C–C 117°) and 1 P at 1.74 Å", "C3, C4 and C5": "1 H at 1.08 to 1.09 Å and 2 C at 1.38 to 1.39 Å (C–C–C 123 to 124°)", "P": "2 C at 1.72 and 1.74 Å (103° apart) and 1 Cu at 2.18 Å", "O": "1 H at 0.98 Å and 1 C at 1.36 Å", "I": "2 Cu at 2.65 Å (99° apart)"}, "lowest_mixture_of_other_formulas": [{"formula": "C4H12PI", "space_group": "P6_3mc", "share_of_atoms": 0.538, "formation_energy_eV_per_atom": -0.26, "structure_is_by_analogy": true}, {"formula": "C", "share_of_atoms": 0.265}, {"formula": "HPO3", "space_group": "Pbcm", "share_of_atoms": 0.128, "formation_energy_eV_per_atom": -1.918, "structure_is_from": "our own calculations"}, {"formula": "Cu2P", "space_group": "Fm-3m", "share_of_atoms": 0.042, "formation_energy_eV_per_atom": -0.118, "structure_is_from": "Alexandria"}, {"formula": "Cu4I5", "space_group": "I-4", "share_of_atoms": 0.015, "formation_energy_eV_per_atom": -0.215, "structure_is_from": "OQMD"}, {"formula": "CuP2", "space_group": "P2_1/c", "share_of_atoms": 0.011, "formation_energy_eV_per_atom": -0.168, "structure_is_from": "the Materials Project"}], "energy_above_that_mixture_meV_per_atom": 258}, "measured": ["Measured at 103 K: a = 21.712 Å, b = 7.334 Å, c = 4.081 Å and β = 90.47° (Mao et al., Organometallics, 2013; COD 4089451). The relaxed volume is 3.2% smaller. In the measured cell, the relaxed fractional coordinates put every atom but H within 0.05 Å of its measured place, and every H within 0.18 Å. A measured place of H is often rough, above all where it was found with X-rays, which hardly see H and put it too near the atom that it is bonded to.", "Measured: volume 12.50 Å³/atom (103 K, diffraction)."], "notes_on_the_results": {"notes": ["DFT reaches this structure both by itself and after a learned potential has taken the relaxation's first steps. No distortion of lower symmetry was looked for, except any that an order of spins or orbitals brings, so the crystal may be unstable against one.", "The strongest bonds, judged by their lengths, form chains, and the shortest contact between those is H–H at 2.19 Å. Between atoms other than H it is C–O at 3.49 Å.", "The formation energy is relative to fcc Cu, H₂ molecules, graphite, black P (measured enthalpies usually start from red P or else from white P, which lies higher), O₂ molecules and solid I₂.", "No moments survive from a start with parallel spins.", "The band gap is indirect, from the zone-boundary point k = (1, 0, 0) to a point near k = (0, 0.41, 0.5). The least direct gap lies at the zone-boundary point k = (1, 0, 0). Here k is in the reciprocal axes of the conventional cell."]}, "run_times": {"relaxation_and_ground_state": ["The learned potential PET-MAD, first guess at the structure, which DFT may not use (26 atoms): 19 s on 4 vCPUs (AMD EPYC).", "r²SCAN+rVV10 single point, 2 runs (26 atoms, 30 k-points, spin-polarised): 12 to 14 s each on 16 vCPUs (AMD EPYC).", "r²SCAN+rVV10 single point (26 atoms, 18 k-points): 12 s on 4 vCPUs (AMD EPYC).", "r²SCAN+rVV10 relaxation, 5 runs (26 atoms): from 9 s (30 k-points, 2 steps) to 23 s (30 k-points, 14 steps) on 16 vCPUs (AMD EPYC), summing to 78 s.", "r²SCAN+rVV10 single point with band energies, 2 runs (26 atoms, 30 k-points): 11 s (bands at 21 k-points) and 16 s (bands at 67 k-points) on 16 vCPUs (AMD EPYC).", "r²SCAN+rVV10+SOC single point with band energies (26 atoms, 18 k-points, bands at 12 k-points): 20 s on 16 vCPUs (AMD EPYC).", "Together these used 42 vCPU-minutes."]}}